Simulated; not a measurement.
{"material": "amorphous Al₆₀Hf₂₆Sr₁₄ oxide", "family": "amorphous high-κ oxides", "design": {"base": "Al", "second": "Hf", "second_percent": 26, "third": "Sr", "third_percent": 14, "fourth": null, "fourth_percent": 0, "nitrogen": 0}, "nominal_atomic_percent": {"Al": 23.44, "Hf": 10.16, "O": 60.94, "Sr": 5.47}, "method": "One cell of this glass, which learned potentials quenched from the melt and DFT then relaxed. One cell's values scatter about the glass's. Springs kept the hot anions from pairing. So fast a quench leaves more disorder than a real glass has, and the composition may really crystallise or unmix. VASP then calculated the cells in r²SCAN+rVV10 at one k-point, without spin. A cell counts as relaxed if no force is over 0.15 eV/Å. A learned potential proposes how the ions follow a strain or a field, and directions in which it slides are pinned. That can leave one cell's modulus a fifth too high. The moduli are Voigt's averages, an upper bound. Neighbours are counted within 1.32 times the cation's usual distance to its three nearest anions, and their means are over the cations. The mean bond length averages each kind of bond's median. The formation energy is from the elements' crystals and molecules, whose runs had their own cutoff and k-meshes, with no correction. The electrons' responses are plain r²SCAN's. The spectrum is of independent electrons on a finer mesh, with the empty bands raised by HSE06's shift. Tauc's line is fitted where α is 30,000 to 200,000 per cm, and no gap is given where it ends well below the cells' lowest transitions. The index is at 633 nm, from ε∞ in a finite field, with that spectrum's dispersion.", "check_against_measurements": {"summary": "Against measurements on dense films and bulk glasses of oxides and oxynitrides, this method's mean error, and its root-mean-square error in a change, were: density 1% low and 5% (45 cases); Young's modulus 18% low and 21% (29 cases); index 1% high and 3% (34 cases); dielectric constant κ 3% low and 37% (76 cases); Tauc gap 13% low and 23% (31 cases, and 1 with no value). Over amorphous materials of all sorts, they were 1% high and 2% for 50 bond lengths, and 1% high and 13% for 53 coordination numbers. No formation energy or thermal conductivity was compared.", "properties": {"density": {"bar": "met", "least_change_taken_as_resolved": "12%"}, "Young's modulus": {"bar": "missed, with an error in a change of 21% (23% among films), against a bar of 11% and 64% for predicting no change", "least_change_taken_as_resolved": "26%"}, "refractive index": {"bar": "missed, with an error in a change of 4.1% among films, against a bar of 3.5% and 19% for predicting no change", "least_change_taken_as_resolved": "7%"}, "dielectric constant κ": {"bar": "missed, with an error in a change of 37% (45% among films), against a bar of 15% and 90% for predicting no change", "least_change_taken_as_resolved": "57%"}, "Tauc gap": {"bar": "missed, with an error in a change of 23%, against a bar of 9% and 39% for predicting no change", "least_change_taken_as_resolved": "26%"}, "mean bond length": {"bar": "missed, with an error in a change of 2.7% among films, against a bar of 2% and 22% for predicting no change", "least_change_taken_as_resolved": "4%"}, "mean coordination number": {"bar": "missed, with an error in a change of 13% (15% among films), against a bar of 10% and 69% for predicting no change", "least_change_taken_as_resolved": "17%"}}}, "atoms_in_the_cell": {"Al": 22, "Hf": 10, "O": 59, "Sr": 6}, "density_g_per_cm3": 5.075, "youngs_modulus_gpa": 107.022, "mean_coordination": 5.132, "mean_bond_length_angstrom": 2.048, "formation_energy_ev_per_atom": -3.363, "bulk_modulus_gpa": 83.452, "shear_modulus_gpa": 41.602, "failures": [], "structure_from_the_learned_potential": {"cubic_cell_side_angstrom": 10.815, "positions_angstrom": {"Al": [[2.509, 8.833, 3.302], [2.406, 8.242, 6.406], [8.418, 0.966, 0.489], [7.342, 7.686, 9.388], [5.473, 4.585, 2.257], [7.435, 9.263, 1.125], [10.43, 1.011, 9.604], [0.819, 3.851, 4.146], [4.261, 0.819, 8.843], [5.32, 9.386, 7.134], [9.205, 3.192, 4.72], [7.927, 6.445, 2.345], [2.116, 6.264, 10.472], [0.262, 9.645, 5.617], [1.131, 5.673, 7.52], [3.023, 2.978, 6.57], [5.132, 7.213, 0.633], [2.054, 0.329, 0.127], [0.445, 1.541, 6.622], [0.583, 6.539, 2.21], [7.14, 2.151, 2.696], [7.076, 10.648, 9.322]], "Hf": [[10.798, 1.197, 2.352], [9.334, 6.444, 5.005], [4.91, 0.011, 1.577], [3.056, 5.667, 4.474], [3.042, 3.283, 1.52], [8.363, 5.011, 7.514], [9.916, 8.974, 2.844], [6.047, 4.094, 5.542], [9.584, 5.265, 10.306], [1.782, 3.282, 9.265]], "O": [[8.057, 3.556, 5.963], [10.303, 5.57, 6.686], [8.474, 5.407, 1.057], [8.717, 1.987, 3.545], [2.042, 6.516, 6.105], [0.347, 4.753, 9.061], [9.785, 8.501, 4.886], [4.885, 5.659, 5.385], [0.813, 10.571, 9.832], [10.727, 2.597, 5.314], [7.887, 8.326, 2.568], [8.267, 8.556, 10.572], [6.035, 6.23, 1.913], [6.839, 10.762, 0.294], [3.868, 4.523, 2.972], [8.565, 3.955, 9.25], [3.837, 1.611, 2.094], [0.857, 8.76, 7.055], [7.5, 2.347, 1.02], [10.096, 1.692, 0.449], [3.776, 0.103, 10.491], [3.436, 7.413, 3.664], [2.422, 4.366, 7.602], [1.331, 10.802, 1.697], [3.483, 2.371, 8.517], [6.104, 9.79, 5.638], [7.623, 6.016, 4.027], [1.966, 2.095, 0.076], [5.671, 8.806, 1.205], [2.145, 1.479, 6.305], [6.669, 9.135, 8.422], [1.87, 6.802, 8.798], [8.751, 6.58, 9.011], [4.912, 3.781, 0.82], [1.396, 5.405, 3.21], [10.555, 10.6, 3.869], [9.019, 10.46, 1.662], [3.425, 7.082, 0.419], [6.294, 0.623, 2.974], [5.916, 6.825, 9.878], [4.128, 10.576, 7.504], [0.279, 2.067, 8.363], [4.145, 8.105, 6.784], [3.814, 9.894, 2.899], [2.0, 9.349, 4.955], [2.272, 3.883, 5.139], [8.733, 0.473, 9.503], [6.009, 1.107, 8.869], [10.229, 0.133, 6.478], [7.934, 6.632, 6.433], [2.488, 4.551, 10.696], [4.687, 2.768, 5.919], [9.975, 4.623, 4.132], [1.021, 8.257, 2.487], [6.395, 3.584, 3.443], [1.126, 2.778, 2.733], [0.477, 6.388, 0.449], [9.785, 6.864, 2.829], [6.345, 4.618, 7.549]], "Sr": [[8.138, 0.039, 5.132], [5.788, 7.793, 4.235], [6.318, 3.314, 9.82], [4.356, 6.088, 8.009], [4.001, 0.503, 4.97], [10.754, 8.478, 9.17]]}}, "structure_relaxed_by_dft": {"cubic_cell_side_angstrom": 10.798, "positions_angstrom": {"Al": [[2.497, 8.842, 3.273], [2.396, 8.238, 6.383], [8.403, 0.958, 0.491], [7.33, 7.659, 9.37], [5.461, 4.565, 2.241], [7.431, 9.24, 1.13], [10.415, 1.017, 9.594], [0.826, 3.839, 4.142], [4.254, 0.822, 8.826], [5.301, 9.37, 7.121], [9.197, 3.189, 4.699], [7.908, 6.411, 2.37], [2.097, 6.265, 10.456], [0.257, 9.646, 5.595], [1.13, 5.669, 7.505], [3.036, 2.983, 6.562], [5.121, 7.19, 0.64], [2.057, 0.326, 0.14], [0.444, 1.541, 6.618], [0.571, 6.522, 2.208], [7.139, 2.151, 2.684], [7.067, 10.621, 9.309]], "Hf": [[10.773, 1.188, 2.366], [9.317, 6.433, 5.015], [4.921, 0.013, 1.568], [3.055, 5.666, 4.461], [3.01, 3.286, 1.526], [8.368, 4.982, 7.517], [9.894, 8.945, 2.847], [6.059, 4.134, 5.514], [9.571, 5.239, 10.312], [1.787, 3.286, 9.245]], "O": [[8.051, 3.547, 5.942], [10.292, 5.549, 6.677], [8.463, 5.377, 1.083], [8.728, 1.988, 3.509], [2.026, 6.513, 6.085], [0.349, 4.753, 9.047], [9.771, 8.478, 4.888], [4.878, 5.685, 5.372], [0.814, 10.559, 9.825], [10.715, 2.581, 5.291], [7.872, 8.297, 2.572], [8.253, 8.543, 10.549], [6.025, 6.215, 1.92], [6.829, 10.736, 0.298], [3.871, 4.503, 2.979], [8.569, 3.916, 9.24], [3.849, 1.616, 2.067], [0.855, 8.76, 7.035], [7.474, 2.339, 1.003], [10.082, 1.684, 0.462], [3.78, 0.104, 10.477], [3.409, 7.409, 3.635], [2.432, 4.374, 7.593], [1.347, 10.784, 1.716], [3.494, 2.383, 8.497], [6.078, 9.789, 5.624], [7.592, 5.981, 4.05], [1.964, 2.089, 0.071], [5.666, 8.78, 1.209], [2.144, 1.487, 6.3], [6.649, 9.108, 8.409], [1.865, 6.8, 8.781], [8.727, 6.543, 9.015], [4.881, 3.795, 0.794], [1.401, 5.378, 3.181], [10.537, 10.573, 3.877], [9.0, 10.437, 1.668], [3.412, 7.073, 0.423], [6.31, 0.614, 2.973], [5.91, 6.792, 9.873], [4.114, 10.565, 7.489], [0.284, 2.07, 8.354], [4.131, 8.092, 6.763], [3.832, 9.882, 2.9], [1.99, 9.342, 4.93], [2.267, 3.886, 5.141], [8.724, 0.466, 9.493], [6.0, 1.1, 8.867], [10.206, 0.139, 6.475], [7.93, 6.627, 6.452], [2.449, 4.551, 10.701], [4.696, 2.8, 5.889], [9.973, 4.622, 4.129], [1.009, 8.237, 2.481], [6.386, 3.57, 3.427], [1.138, 2.768, 2.727], [0.455, 6.39, 0.446], [9.761, 6.841, 2.843], [6.347, 4.62, 7.53]], "Sr": [[8.109, 0.031, 5.11], [5.752, 7.818, 4.198], [6.296, 3.323, 9.789], [4.354, 6.08, 8.0], [4.007, 0.519, 4.958], [10.723, 8.477, 9.137]]}}, "run_times": ["melt and quench on the learned potential PET-MAD-S 1.6 (with VASP's single points, to correct its pressure), 6 runs (97 to 103 atoms): 5,842 to 9,343 s each on 4 vCPUs (AMD EPYC).", "r²SCAN+rVV10 relaxation in VASP, 6 runs (97 to 103 atoms): 279 to 1,542 s each on 16 vCPUs (AMD EPYC, Intel Xeon).", "r²SCAN response to a field in VASP, 4 runs (100 to 103 atoms): 1,468 to 1,722 s each on 16 vCPUs (AMD EPYC).", "r²SCAN+rVV10 force constants in VASP, 4 runs (100 to 103 atoms): 645 to 1,757 s each on 16 vCPUs (AMD EPYC).", "r²SCAN+rVV10 elastic constants in VASP, 6 runs (97 to 103 atoms): 614 to 2,223 s each on 16 vCPUs (AMD EPYC, Intel Xeon).", "HSE06 levels in VASP, 4 runs (100 to 103 atoms): 107 to 239 s each on 16 vCPUs (AMD EPYC, Intel Xeon).", "r²SCAN optical spectrum in VASP, 4 runs (100 to 103 atoms): 445 to 890 s each on 16 vCPUs (AMD EPYC)."]}